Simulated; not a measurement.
{"formula": "LaVO4", "space_group": "P2_1/c", "property": "phonon spectrum", "method": {"name": "harmonic phonons by finite displacements in r²SCAN", "program": "The DFT code for the forces and phonopy 4.13 for the interpolation, with our own scripts for the force constants and sums", "known_error": "In our tests of r²SCAN on insulators without moments, the highest optical frequency at Γ, without any longitudinal shift, was typically 1.3% from the measured one (91 crystals) and the entropy at 298 K 1.2% (62), with nine in ten within about 6 and 4%, but one soft polar mode was 30% too low."}, "notes": ["The force constants are from frozen waves at 8 distinct wavevectors, on a superlattice that is at least 13 Å across.", "The LO–TO splitting is from Born charges and ε∞ found by perturbation theory with r²SCAN.", "The optical frequencies at Γ are without the shift of the longitudinal modes.", "The sums over the modes are given whether or not the crystal survives to each temperature, and leave out anharmonicity and thermal expansion.", "An instability between the calculated wavevectors could be missed, as could a weak one to a uniform strain.", "The Debye temperature is that of a Debye spectrum with the same mean frequency, and can lie far from the usual one, which rests on the sound waves.", "The dispersion's lines are in the reciprocal axes of the conventional cell, and run from Γ up to the wave that doubles the primitive cell. A point with * is interpolated, which is least sure for the lowest branches, and can make a real mode imaginary. At ζ = 0 the longitudinal modes have their shift for that direction.", "Wavevectors q are in the reciprocal axes of the conventional cell.", "The remaining notes are on the crystal's structure and ground state.", "A real form can lie above another if it is made at high pressure or temperature. DFT can also misrank two forms, as r²SCAN puts rutile above anatase, and hcp Co above bcc.", "In our tests on thirteen oxides of pentavalent V, the gap in r²SCAN was from 13% narrower than the measured one to 30% wider, and more often wider."], "caution": "The crystal's structure or ground state is in some doubt; see the notes after the results.", "values": {"has_imaginary_modes": false, "highest_frequency_cm-1": 947, "optical_frequencies_at_gamma_cm-1": [68, 72, 80, 90, 92, 100, 104, 105, 117, 123, 128, 130, 138, 145, 155, 156, 156, 157, 167, 168, 169, 186, 190, 196, 201, 220, 227, 227, 227, 239, 250, 253, 256, 292, 297, 305, 310, 329, 331, 348, 358, 368, 369, 386, 394, 394, 402, 425, 428, 434, 439, 439, 480, 778, 781, 784, 799, 802, 804, 822, 831, 843, 849, 853, 868, 868, 882, 884, 897], "highest_longitudinal_frequency_at_gamma_cm-1": 943, "frequencies_at_zone_boundary_cm-1": {"q = (0, 0, 1/2)": [47, 47, 63, 63, 79, 79, 89, 89, 101, 101, 113, 113, 138, 138, 141, 141, 155, 155, 163, 163, 166, 166, 176, 176, 195, 195, 203, 203, 213, 213, 230, 230, 232, 232, 241, 241, 301, 301, 320, 320, 333, 333, 354, 354, 380, 380, 388, 388, 392, 392, 422, 422, 437, 437, 462, 462, 777, 777, 791, 791, 806, 806, 838, 838, 851, 851, 873, 873, 883, 883, 909, 909], "q = (0, 1/2, 0)": [49, 49, 62, 62, 77, 77, 101, 101, 108, 108, 111, 111, 123, 123, 136, 136, 147, 147, 149, 149, 161, 161, 188, 188, 207, 207, 209, 209, 212, 212, 225, 225, 243, 243, 256, 256, 287, 287, 324, 324, 336, 336, 358, 358, 372, 372, 384, 384, 396, 396, 417, 417, 440, 440, 462, 462, 792, 792, 797, 797, 815, 815, 825, 825, 850, 850, 874, 874, 880, 880, 902, 902], "q = (0, 1/2, 1/2)": [54, 54, 75, 75, 84, 84, 97, 97, 107, 107, 116, 116, 129, 129, 132, 132, 160, 160, 166, 166, 172, 172, 176, 176, 192, 192, 206, 206, 214, 214, 224, 224, 228, 228, 246, 246, 312, 312, 312, 312, 342, 342, 351, 351, 373, 373, 378, 378, 409, 409, 414, 414, 447, 447, 450, 450, 788, 788, 788, 788, 811, 811, 817, 817, 872, 872, 874, 874, 884, 884, 899, 899], "q = (1/2, 0, 0)": [61, 65, 75, 79, 83, 89, 101, 102, 110, 117, 122, 122, 128, 135, 139, 153, 155, 158, 159, 160, 170, 178, 186, 188, 191, 198, 200, 205, 209, 217, 224, 232, 244, 246, 248, 278, 284, 314, 316, 318, 346, 356, 357, 364, 364, 368, 373, 377, 391, 393, 394, 399, 438, 441, 444, 494, 779, 783, 785, 796, 804, 806, 817, 829, 842, 848, 867, 871, 882, 883, 918, 947], "q = (1/2, 0, 1/2)": [62, 62, 64, 64, 93, 93, 103, 103, 108, 108, 120, 120, 128, 128, 140, 140, 147, 147, 166, 166, 177, 177, 183, 183, 200, 200, 205, 205, 214, 214, 225, 225, 241, 241, 270, 270, 291, 291, 323, 323, 334, 334, 356, 356, 378, 378, 383, 383, 385, 385, 391, 391, 441, 441, 475, 475, 782, 782, 790, 790, 815, 815, 821, 821, 853, 853, 870, 870, 880, 880, 925, 925], "q = (1/2, 1/2, 1/2)": [70, 70, 86, 86, 92, 92, 100, 100, 115, 115, 118, 118, 135, 135, 141, 141, 152, 152, 160, 160, 178, 178, 184, 184, 193, 193, 207, 207, 211, 211, 225, 225, 255, 255, 257, 257, 292, 292, 317, 317, 353, 353, 354, 354, 373, 373, 378, 378, 385, 385, 392, 392, 448, 448, 466, 466, 785, 785, 793, 793, 807, 807, 829, 829, 838, 838, 876, 876, 878, 878, 924, 924], "q = (1/2, 1/2, 0)": [77, 77, 89, 89, 96, 96, 104, 104, 115, 115, 117, 117, 132, 132, 142, 142, 145, 145, 163, 163, 173, 173, 184, 184, 201, 201, 207, 207, 223, 223, 229, 229, 231, 231, 267, 267, 300, 300, 319, 319, 344, 344, 364, 364, 367, 367, 384, 384, 389, 389, 396, 396, 439, 439, 462, 462, 784, 784, 797, 797, 798, 798, 804, 804, 859, 859, 873, 873, 889, 889, 923, 923]}, "dispersion_cm-1": {"(ζ, 0, 0)": {"ζ = 0": [0, 0, 0, 68, 72, 80, 90, 93, 100, 104, 105, 117, 123, 128, 136, 137, 145, 155, 156, 156, 163, 167, 169, 186, 190, 196, 201, 206, 227, 227, 227, 239, 250, 252, 253, 276, 292, 297, 305, 310, 329, 331, 348, 358, 368, 369, 386, 394, 394, 402, 425, 430, 439, 439, 448, 480, 778, 781, 799, 802, 804, 806, 822, 831, 849, 853, 867, 868, 882, 884, 897, 942], "ζ = 1/4*": [39, 48, 71, 72, 84, 84, 96, 100, 106, 107, 116, 119, 130, 134, 140, 141, 145, 151, 156, 164, 166, 171, 180, 180, 191, 194, 199, 209, 216, 222, 222, 226, 245, 250, 257, 271, 290, 305, 317, 323, 326, 348, 353, 359, 366, 376, 377, 384, 390, 397, 407, 415, 438, 439, 446, 489, 779, 781, 788, 795, 805, 820, 826, 827, 832, 851, 867, 869, 882, 884, 909, 945], "ζ = 1/2": [61, 65, 75, 79, 83, 89, 101, 102, 110, 117, 122, 122, 128, 135, 139, 153, 155, 158, 159, 160, 170, 178, 186, 188, 191, 198, 200, 205, 209, 217, 224, 232, 244, 246, 248, 278, 284, 314, 316, 318, 346, 356, 357, 364, 364, 368, 373, 377, 391, 393, 394, 399, 438, 441, 444, 494, 779, 783, 785, 796, 804, 806, 817, 829, 842, 848, 867, 871, 882, 883, 918, 947]}, "(0, ζ, 0)": {"ζ = 0": [0, 0, 0, 68, 72, 81, 90, 92, 100, 105, 105, 117, 123, 128, 130, 137, 145, 156, 156, 157, 157, 168, 169, 186, 190, 196, 201, 219, 220, 227, 227, 238, 239, 250, 253, 256, 297, 303, 310, 314, 329, 331, 348, 358, 368, 370, 392, 394, 394, 402, 425, 428, 434, 439, 439, 481, 781, 784, 799, 802, 804, 821, 831, 843, 848, 853, 868, 868, 882, 883, 897, 907], "ζ = 1/4*": [25, 35, 63, 70, 73, 76, 87, 97, 104, 105, 107, 111, 121, 127, 136, 138, 143, 147, 152, 160, 163, 165, 176, 189, 190, 202, 204, 215, 216, 221, 231, 234, 239, 246, 255, 256, 289, 297, 318, 322, 330, 334, 349, 360, 370, 374, 384, 390, 397, 402, 411, 426, 436, 440, 449, 475, 785, 787, 797, 804, 810, 814, 831, 832, 849, 853, 870, 876, 879, 882, 898, 906], "ζ = 1/2": [49, 49, 62, 62, 77, 77, 101, 101, 108, 108, 111, 111, 123, 123, 136, 136, 147, 147, 149, 149, 161, 161, 188, 188, 207, 207, 209, 209, 212, 212, 225, 225, 243, 243, 256, 256, 287, 287, 324, 324, 336, 336, 358, 358, 372, 372, 384, 384, 396, 396, 417, 417, 440, 440, 462, 462, 792, 792, 797, 797, 815, 815, 825, 825, 850, 850, 874, 874, 880, 880, 902, 902]}, "(0, 0, ζ)": {"ζ = 0": [0, 0, 0, 68, 72, 80, 90, 93, 100, 104, 105, 117, 123, 128, 137, 141, 145, 155, 156, 156, 161, 167, 169, 186, 190, 196, 201, 211, 227, 227, 227, 234, 239, 250, 253, 262, 292, 301, 305, 310, 329, 331, 348, 362, 368, 369, 386, 394, 396, 402, 425, 434, 439, 439, 447, 480, 778, 781, 784, 799, 802, 822, 826, 831, 849, 853, 868, 868, 882, 884, 897, 925], "ζ = 1/4*": [27, 33, 61, 61, 75, 77, 87, 92, 96, 103, 108, 118, 129, 134, 137, 145, 149, 153, 153, 162, 165, 167, 171, 184, 194, 195, 201, 212, 218, 220, 224, 231, 236, 245, 245, 253, 300, 300, 311, 314, 326, 341, 348, 369, 371, 373, 375, 385, 401, 402, 423, 427, 437, 440, 452, 474, 777, 779, 788, 794, 799, 822, 832, 836, 837, 863, 867, 871, 881, 891, 893, 921], "ζ = 1/2": [47, 47, 63, 63, 79, 79, 89, 89, 101, 101, 113, 113, 138, 138, 141, 141, 155, 155, 163, 163, 166, 166, 176, 176, 195, 195, 203, 203, 213, 213, 230, 230, 232, 232, 241, 241, 301, 301, 320, 320, 333, 333, 354, 354, 380, 380, 388, 388, 392, 392, 422, 422, 437, 437, 462, 462, 777, 777, 791, 791, 806, 806, 838, 838, 851, 851, 873, 873, 883, 883, 909, 909]}}, "density_of_states": {"bin_width_cm-1": 50, "percent_of_modes": [1, 10, 13, 12, 12, 4, 7, 11, 6, 2, 0, 0, 0, 0, 0, 6, 7, 7, 3]}, "mean_frequency_cm-1": 370, "mean_frequency_by_element_cm-1": {"La": 122, "V": 424, "O": 419}, "debye_temperature_of_the_mean_frequency_K": 710, "widest_gap_cm-1": 281, "branch_groups": [{"branches": 56, "range_cm-1": [0, 494], "kinetic_energy_percent": {"O": 64, "La": 21, "V": 14}}, {"branches": 16, "range_cm-1": [775, 947], "kinetic_energy_percent": {"O": 75, "V": 25}}], "zero_point_energy_meV_per_atom": 68.8, "vibrational_free_energy_meV_per_atom": {"50 K": 69, "100 K": 67, "200 K": 56, "298 K": 37, "600 K": -55, "1000 K": -233}, "vibrational_entropy_J_per_K_mol_atoms": {"50 K": 1.7, "100 K": 6.1, "200 K": 14.7, "298 K": 21.6, "600 K": 36.3, "1000 K": 48.3}, "isochoric_heat_capacity_J_per_K_mol_atoms": {"50 K": 3.8, "100 K": 9.3, "200 K": 15.5, "298 K": 18.8, "600 K": 22.8, "1000 K": 24.1}, "isochoric_specific_heat_at_298_K_J_per_g_K": 0.443, "mean_on_site_force_constant_N_per_m": {"La": 155, "V": 812, "O": 231}, "rms_displacement_along_one_axis_at_298_K_Å": {"La": 0.079, "V": 0.073, "O": 0.104}, "rms_displacement_along_one_axis_at_0_K_Å": {"La": 0.035, "V": 0.038, "O": 0.063}, "rms_displacement_by_axis_at_298_K_Å": {"La": {"a": 0.08, "b": 0.076, "c": 0.079}, "V": {"a": 0.068, "b": 0.074, "c": 0.074}, "O": {"a": 0.102, "b": 0.105, "c": 0.103}}}, "measured": ["The measured highest Raman-active phonon that isn't an LO mode is 882 cm⁻¹, the highest of the Raman-active modes, at room temperature, by Raman scattering, on a single crystal (Errandonea et al., arXiv:1603.07095, 2016).", "A measured frequency includes anharmonicity, which a harmonic one leaves out, and a mode that the measurement doesn't see can lie higher.", "Measured: highest zone-centre phonon 882 cm⁻¹ (single crystal, polarized Raman).", "Measured: highest zone-centre phonon 881 cm⁻¹ (monazite, infrared).", "Measured: highest zone-centre phonon 874.1 cm⁻¹ (monoclinic monazite, powder, 300 K, Raman spectroscopy)."], "structure": {"cell": {"a": 6.724, "b": 7.29, "c": 8.4, "beta": 125.73}, "sites": [["La", "4e", 0.1756, 0.1564, 0.2781], ["V", "4e", 0.3138, 0.6649, 0.1988], ["O", "4e", 0.1116, 0.6562, 0.6141], ["O", "4e", 0.1814, 0.0016, 0.7541], ["O", "4e", 0.3424, 0.6054, 0.0181], ["O", "4e", 0.391, 0.2202, 0.1183]], "relaxed_in": "r²SCAN", "starting_structure": "a measured one from the Crystallography Open Database"}, "ground_state": {"method": "r²SCAN", "program": "dft", "energy_above_hull_meV_per_atom": 10, "magnetic_order": "none"}, "notes_on_the_results": {"notes": ["The zone's boundary is listed only where a wave doubles the cell. The softest mode there has 62% of its kinetic energy on La, 23% on O and 15% on V, and moves the atoms mostly along a.", "The remaining notes are on the crystal's structure and ground state.", "The crystal lies 10 meV per atom above another structure of this formula, one from the Materials Project in space group I4_1/amd."]}, "run_times": {"this_property": ["r²SCAN single point, 37 runs (24 atoms, 32 k-points): 22 to 57 s each on 4 vCPUs, summing to 23 min.", "r²SCAN single point, 126 runs (48 atoms, 16 k-points): 13 to 44 s each on 16 vCPUs, summing to 45 min.", "r²SCAN DFPT permittivity and Born charges with their ground state (24 atoms, 36 k-points, further k-points of its own for the field's response): 12 s on 16 vCPUs (AMD EPYC).", "phonopy, phonon spectrum and thermal properties from given force constants (24 atoms): 7 s on 4 vCPUs (AMD EPYC).", "phonopy, phonon density of states from given force constants (24 atoms): 4 s on 4 vCPUs (AMD EPYC).", "phonopy, phonon dispersion from given force constants (24 atoms): 2 s on 4 vCPUs (Intel Xeon).", "Together these used 14 vCPU-hours."]}}